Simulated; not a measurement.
{"material": "amorphous La₀.₈Sr₀.₂O₁.₄ on 4H-SiC", "family": "amorphous insulators on GaN and silicon carbide", "design": {"channel": "4H-SiC", "host": "La", "guest": "Sr", "share": 0.2, "nitrogen": 0}, "what": "one cell of amorphous La₀.₈Sr₀.₂O₁.₄", "formula": "La32Sr8O56", "method": "Quenched from the melt with the learned potential PET-MAD, which also gave the vibrations, and relaxed with its cell in r²SCAN (our DFT code). The gap with vibrations is from one snapshot, so its difference from the gap at rest is noisy. A gap is at Γ. It passes over one filled level for every 20 anions, and up to as many empty ones that are spread over fewer than ten atoms. The optical permittivity is from r²SCAN in VASP.", "check_against_measurements": {"summary": "Barriers for holes were compared with 18 photoemission values from three groups, mostly of simple oxides on GaN. A change of insulator within one group's values was 0.63 eV off, against 1.03 eV for predicting no change, but among the metal oxides alone it was hardly better than predicting no change. Barriers for electrons failed the same check (1.6 eV off, no better than no change), and oxynitrides, the interface's own dipole and the other properties are unchecked.", "properties": {"barrier for holes": {"bar": "missed, with an error in a change of 0.63 eV, where 0.5 was allowed and predicting no change gives 1.03", "least_change_taken_as_resolved": "0.65 eV"}}, "failed": {"barrier for electrons": "an error in a change of 1.63 eV, against a bar of 0.50 and 1.60 for predicting no change"}}, "known_limit": "Against 12 measured cases on GaN and SiC, ten of this method's conduction edges were within about 0.8 eV, as often high as low. MgO's was about 3 eV too low, and that of an oxide of Al and Ti 1.5 eV too high. So a change in the barrier for electrons between insulators was no better than predicting none.", "caveats": ["By our own rule, a cell is partly crystallised if its cations' strongest Bragg peak is over half a perfect crystal's. Glassy ones have 0.15 to 0.4 of it, and some lie between.", "The hybrid's gaps of these glasses can miss those of real films by about 2 eV either way. Silica's is 9.9 eV against a measured 8.9 (Afanas'ev and Stesmans, 2000), and MgO's barriers on GaN are 2.3 eV for holes and 0.1 for electrons, against a measured 1.2 and 2.8 (Supardan and colleagues, 2019)."], "quench_ps": 13.8, "partly_crystallised": false, "density_g_cm3": 5.495, "optical_permittivity_zz": 3.867, "gap_ev": {"r2scan": 3.313, "hse06": 4.277, "dielectric_dependent_pbe0": 5.084, "dielectric_dependent_pbe0_with_vibrations": 4.926}, "cations": {"La": {"anions_around": 5.938, "median_bond_angstrom": 2.427}, "Sr": {"anions_around": 5.375, "median_bond_angstrom": 2.544}}, "largest_force_left_ev_angstrom": 0.035, "structure_from_learned_potential": {"lattice_angstrom": [[12.193, 0.0, 0.0], [0.0, 12.193, 0.0], [0.0, 0.0, 12.193]], "sites_fractional": [["O", 0.6611, 0.4661, 0.8638], ["O", 0.0931, 0.7382, 0.3954], ["La", 0.1896, 0.3599, 0.6991], ["La", 0.6651, 0.2843, 0.7915], ["O", 0.4049, 0.3148, 0.3442], ["Sr", 0.0374, 0.4302, 0.1037], ["Sr", 0.9295, 0.4267, 0.6725], ["O", 0.7308, 0.8069, 0.3538], ["La", 0.8001, 0.0275, 0.8119], ["La", 0.322, 0.9533, 0.1379], ["O", 0.3195, 0.7216, 0.5407], ["La", 0.7327, 0.7999, 0.0069], ["O", 0.9383, 0.0586, 0.1603], ["La", 0.5299, 0.1709, 0.2955], ["Sr", 0.4219, 0.6312, 0.3966], ["O", 0.1505, 0.333, 0.2345], ["La", 0.6565, 0.4463, 0.1381], ["O", 0.5146, 0.2514, 0.92], ["O", 0.2595, 0.3043, 0.5398], ["O", 0.0215, 0.2429, 0.0365], ["La", 0.3176, 0.4137, 0.2067], ["O", 0.2049, 0.9816, 0.5077], ["Sr", 0.543, 0.8856, 0.3416], ["La", 0.0547, 0.1618, 0.8719], ["La", 0.3663, 0.9083, 0.5593], ["O", 0.4353, 0.0563, 0.4508], ["La", 0.5673, 0.0752, 0.0163], ["O", 0.5493, 0.8141, 0.9934], ["O", 0.5101, 0.5414, 0.5578], ["O", 0.7092, 0.5145, 0.2995], ["Sr", 0.0878, 0.4353, 0.4], ["O", 0.0305, 0.4745, 0.8846], ["La", 0.8332, 0.6582, 0.2576], ["La", 0.1529, 0.6222, 0.9235], ["La", 0.4523, 0.358, 0.5407], ["Sr", 0.7403, 0.3874, 0.4461], ["O", 0.6611, 0.0413, 0.3775], ["La", 0.6666, 0.5724, 0.6953], ["O", 0.892, 0.9878, 0.4127], ["O", 0.9515, 0.8049, 0.5837], ["La", 0.4026, 0.1436, 0.8054], ["La", 0.607, 0.0933, 0.5598], ["La", 0.014, 0.8991, 0.0594], ["La", 0.1103, 0.1513, 0.1806], ["O", 0.0225, 0.2419, 0.6908], ["O", 0.3404, 0.6052, 0.8922], ["O", 0.8287, 0.2086, 0.8745], ["O", 0.136, 0.8915, 0.2116], ["O", 0.7443, 0.6205, 0.0829], ["O", 0.2275, 0.2109, 0.8195], ["O", 0.2646, 0.5419, 0.3332], ["O", 0.5311, 0.6749, 0.7659], ["O", 0.0021, 0.569, 0.2507], ["O", 0.2068, 0.5486, 0.0953], ["La", 0.1684, 0.682, 0.2346], ["La", 0.3749, 0.6176, 0.6993], ["O", 0.3877, 0.7669, 0.2375], ["O", 0.0996, 0.5105, 0.5964], ["La", 0.7831, 0.8806, 0.5223], ["O", 0.3899, 0.0151, 0.9608], ["O", 0.8615, 0.8253, 0.1578], ["O", 0.0809, 0.1338, 0.3815], ["O", 0.3658, 0.9529, 0.7381], ["Sr", 0.5502, 0.8688, 0.7887], ["Sr", 0.4587, 0.4427, 0.9064], ["O", 0.1508, 0.7512, 0.7654], ["O", 0.925, 0.3364, 0.4807], ["O", 0.5145, 0.2288, 0.6704], ["O", 0.7589, 0.838, 0.8146], ["O", 0.5765, 0.8936, 0.5681], ["O", 0.6012, 0.2566, 0.4533], ["O", 0.9954, 0.9625, 0.855], ["O", 0.7286, 0.3979, 0.6457], ["O", 0.5138, 0.0046, 0.1855], ["O", 0.2963, 0.1136, 0.2325], ["La", 0.2258, 0.9161, 0.8668], ["La", 0.7893, 0.9801, 0.2499], ["O", 0.3674, 0.428, 0.7215], ["O", 0.2391, 0.7952, 0.0108], ["O", 0.7962, 0.0616, 0.6193], ["La", 0.852, 0.5349, 0.9332], ["O", 0.9635, 0.7121, 0.9572], ["La", 0.1226, 0.6951, 0.5692], ["La", 0.9428, 0.7765, 0.774], ["La", 0.0697, 0.9275, 0.3886], ["La", 0.4178, 0.6916, 0.051], ["O", 0.6537, 0.2311, 0.1509], ["O", 0.8328, 0.3986, 0.0705], ["O", 0.7479, 0.0032, 0.0202], ["O", 0.613, 0.0646, 0.8102], ["La", 0.2679, 0.1571, 0.4198], ["O", 0.4719, 0.5061, 0.1023], ["O", 0.1528, 0.0315, 0.0131], ["La", 0.8328, 0.206, 0.0647], ["La", 0.9529, 0.1616, 0.5273], ["O", 0.8491, 0.6022, 0.7483]]}, "structure_after_r2scan": {"lattice_angstrom": [[12.368, -0.38, -0.079], [-0.38, 12.071, 0.014], [-0.079, 0.014, 12.241]], "sites_fractional": [["O", 0.6745, 0.473, 0.8608], ["O", 0.0721, 0.71, 0.3981], ["La", 0.2013, 0.3385, 0.7021], ["La", 0.6707, 0.2904, 0.7913], ["O", 0.4132, 0.3227, 0.3433], ["Sr", 0.0409, 0.4362, 0.1031], ["Sr", 0.9404, 0.4255, 0.6893], ["O", 0.7218, 0.8081, 0.3498], ["La", 0.7894, 0.0284, 0.811], ["La", 0.3115, 0.9595, 0.1395], ["O", 0.3142, 0.711, 0.5475], ["La", 0.723, 0.7988, 0.0001], ["O", 0.9309, 0.0665, 0.1621], ["La", 0.5299, 0.1761, 0.2932], ["Sr", 0.4187, 0.632, 0.4024], ["O", 0.1442, 0.338, 0.2398], ["La", 0.6601, 0.444, 0.1399], ["O", 0.5253, 0.26, 0.9177], ["O", 0.2582, 0.3017, 0.5346], ["O", 0.0232, 0.2471, 0.0387], ["La", 0.3165, 0.4164, 0.2083], ["O", 0.2078, 0.9601, 0.5003], ["Sr", 0.5354, 0.8873, 0.3368], ["La", 0.053, 0.1573, 0.8789], ["La", 0.3671, 0.9018, 0.5619], ["O", 0.4351, 0.0526, 0.4487], ["La", 0.5661, 0.0719, 0.0169], ["O", 0.5436, 0.8163, 0.9938], ["O", 0.5089, 0.5414, 0.5572], ["O", 0.7295, 0.5075, 0.2977], ["Sr", 0.1217, 0.4096, 0.4261], ["O", 0.0251, 0.4824, 0.8971], ["La", 0.84, 0.6656, 0.2501], ["La", 0.1511, 0.6335, 0.9215], ["La", 0.4628, 0.3543, 0.5365], ["Sr", 0.7573, 0.3869, 0.4484], ["O", 0.6575, 0.0456, 0.3739], ["La", 0.6795, 0.5791, 0.6966], ["O", 0.8862, 0.9883, 0.4105], ["O", 0.9507, 0.8175, 0.5712], ["La", 0.4123, 0.1482, 0.8032], ["La", 0.6082, 0.0924, 0.5549], ["La", 0.011, 0.8893, 0.0629], ["La", 0.1035, 0.1523, 0.1867], ["O", 0.0263, 0.2394, 0.6972], ["O", 0.3313, 0.6042, 0.8848], ["O", 0.827, 0.2122, 0.8716], ["O", 0.127, 0.8884, 0.2221], ["O", 0.739, 0.6222, 0.0838], ["O", 0.2263, 0.1691, 0.8052], ["O", 0.2636, 0.5371, 0.3384], ["O", 0.5354, 0.6548, 0.7749], ["O", 0.9997, 0.6207, 0.172], ["O", 0.2241, 0.5581, 0.0977], ["La", 0.1709, 0.685, 0.2381], ["La", 0.3798, 0.599, 0.6968], ["O", 0.3788, 0.7654, 0.2386], ["O", 0.1222, 0.5043, 0.6195], ["La", 0.7755, 0.8778, 0.518], ["O", 0.3828, 0.0204, 0.9641], ["O", 0.8483, 0.8331, 0.151], ["O", 0.084, 0.1261, 0.3926], ["O", 0.3696, 0.9515, 0.739], ["Sr", 0.5436, 0.8585, 0.7872], ["Sr", 0.4769, 0.4565, 0.906], ["O", 0.1396, 0.7653, 0.7655], ["O", 0.9364, 0.3349, 0.488], ["O", 0.523, 0.2247, 0.6655], ["O", 0.7495, 0.8325, 0.8042], ["O", 0.5685, 0.8876, 0.5649], ["O", 0.6066, 0.2602, 0.4516], ["O", 0.9782, 0.9723, 0.8593], ["O", 0.735, 0.4059, 0.6444], ["O", 0.5015, 0.0083, 0.1851], ["O", 0.2901, 0.1216, 0.2353], ["La", 0.2272, 0.9319, 0.8651], ["La", 0.7836, 0.9836, 0.2477], ["O", 0.3804, 0.4062, 0.7285], ["O", 0.2321, 0.8028, 0.0118], ["O", 0.7921, 0.0609, 0.6165], ["La", 0.8573, 0.5487, 0.9406], ["O", 0.9577, 0.7294, 0.9462], ["La", 0.1213, 0.6902, 0.575], ["La", 0.9417, 0.7924, 0.7664], ["La", 0.0553, 0.9117, 0.4003], ["La", 0.4065, 0.6876, 0.0557], ["O", 0.6555, 0.2266, 0.1499], ["O", 0.8327, 0.4022, 0.0732], ["O", 0.7394, 0.0048, 0.0156], ["O", 0.6065, 0.0606, 0.8116], ["La", 0.2696, 0.1433, 0.4223], ["O", 0.4742, 0.5086, 0.103], ["O", 0.1474, 0.0346, 0.0208], ["La", 0.8337, 0.2098, 0.0615], ["La", 0.9539, 0.1576, 0.5307], ["O", 0.863, 0.6069, 0.7453]]}, "run_times": ["r²SCAN and HSE06 on the channel's crystal in our DFT code (8 atoms): 8 s on 16 vCPUs (Intel Xeon).", "melt, quench and vibrations of the glass with PET-MAD, 6 runs (96 atoms): 636 to 1,810 s each on 4 vCPUs (AMD EPYC, Intel Xeon).", "r²SCAN relaxation of the glass in our DFT code, 6 runs (96 atoms): 175 to 1,143 s each on 16 vCPUs (Intel Xeon).", "levels of the glass in our DFT code, once with HSE06 and twice with dielectric-dependent PBE0, 6 runs (96 atoms): 514 to 843 s each on 16 vCPUs (Intel Xeon).", "melt and quench of the insulator on the channel with PET-MAD, 10 runs (264 atoms): 719 to 1,829 s each on 16 vCPUs (AMD EPYC, Intel Xeon).", "r²SCAN relaxation of the stack in our DFT code, 10 runs (360 atoms): 271 to 690 s each on 16 vCPUs (AMD EPYC, Intel Xeon)."]}